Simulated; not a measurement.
{"formula": "C14H14N4O6", "space_group": "P-1", "property": "spin–orbit splittings at the band edges", "method": {"name": "r²SCAN with spin–orbit coupling", "program": "dft", "known_error": "In our tests on 11 semiconductors with no atom heavier than tellurium, r²SCAN's split-off energies were typically 5% under the measured ones (in Carrier and Wei, arXiv:cond-mat/0403409), while its gaps are usually too narrow, and its spin splittings have had only one test against measurement (Sakano et al., arXiv:1205.3005)."}, "notes": ["The bands, and so the gap, were made self-consistent with spin–orbit coupling, with no atom moved.", "The crystal has an inversion, which with time reversal keeps every level twofold, so no band's spins are split.", "Coordinates of k are in the reciprocal axes of the conventional cell.", "The remaining notes are on the crystal's structure and ground state.", "In a crystal of molecules, the gap in r²SCAN+rVV10 was typically 35 to 45% narrower than by G₀W₀ in our tests."], "values": {"r²SCAN_gap_without_the_coupling_eV": 2.22, "r²SCAN_gap_with_the_coupling_eV": 2.22, "valence_top_at": "zone-boundary point k = (0, 0.5, 0.5)", "conduction_bottom_at": "zone-boundary point k = (0.5, 0.5, 0.5)", "valence_spin_splitting_meV": 0, "valence_spin_splitting_coefficient_α_eV_Å": 0, "conduction_spin_splitting_meV": 0, "conduction_spin_splitting_coefficient_α_eV_Å": 0}, "structure": {"cell": {"a": 3.597, "b": 7.402, "c": 12.347, "alpha": 86.08, "beta": 88.9, "gamma": 82.75}, "sites": [["C", "2i", -0.003, 0.3657, 0.2245], ["C", "2i", 0.0692, 0.7078, 0.289], ["C", "2i", 0.0693, 0.423, 0.6421], ["C", "2i", 0.1293, 0.4918, 0.1506], ["C", "2i", 0.1674, 0.6653, 0.1832], ["C", "2i", 0.2995, 0.8041, 0.1014], ["C", "2i", 0.4503, 0.9301, 0.5467], ["H", "2i", 0.0385, 0.7714, 0.7947], ["H", "2i", 0.0951, 0.8387, 0.3201], ["H", "2i", 0.1665, 0.3952, 0.5608], ["H", "2i", 0.2006, 0.6887, 0.6122], ["H", "2i", 0.2065, 0.4542, 0.0693], ["H", "2i", 0.4334, 0.9665, 0.2211], ["H", "2i", 0.4925, 0.9514, 0.913], ["O", "2i", 0.3115, 0.7923, 0.517], ["O", "2i", 0.2962, 0.777, 0.0035], ["O", "2i", 0.4895, 0.0405, 0.3576], ["N", "2i", 0.099, 0.5891, 0.6747], ["N", "2i", 0.4112, 0.9518, 0.1401]], "relaxed_in": "r²SCAN+rVV10", "starting_structure": "a measured one from the Crystallography Open Database"}, "ground_state": {"method": "r²SCAN+rVV10", "program": "dft", "energy_above_hull_meV_per_atom": 183, "magnetic_order": "none"}, "notes_on_the_results": {"notes": ["Without the coupling, neither edge is a threefold level that lies clear of the other bands, so no split-off energy is given.", "The remaining notes are on the crystal's structure and ground state.", "Its volume ends 6% smaller than in the measured structure from which it began. The calculation leaves out thermal and zero-point expansion."]}, "run_times": {"this_property": ["r²SCAN single point, 2 runs (38 atoms): 4 s (30 k-points) and 24 s (128 k-points) on 16 vCPUs.", "r²SCAN single point with band energies, 2 runs (38 atoms, 30 k-points): 11 s (bands at 45 k-points) and 19 s (bands at 139 k-points) on 16 vCPUs (Intel Xeon).", "r²SCAN+SOC single point with band energies (38 atoms, 30 k-points, with a search for the band edges over many further k-points): 43 s on 16 vCPUs (Intel Xeon).", "Together these used 27 vCPU-minutes."]}}